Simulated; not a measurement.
{"formula": "Bi2FePdO6", "space_group": "P2_1/c", "property": "electric field gradients and quadrupole couplings", "method": {"name": "r²SCAN+U (U = 2.5 eV on Fe)", "program": "dft", "known_error": "In our tests on 74 crystals, none a known magnet or with a U, 83 quadrupole couplings lay typically 10% from the measured ones, but small ones can be far off, and in four salts with nearly degenerate d orbitals Fe's Mössbauer splittings were mostly 1.6 to 3 times too large."}, "notes": ["The gradients are for atoms at rest. Vzz is the tensor's principal value of largest size. A coupling is the size of eQVzz/h, for the isotope's tabulated quadrupole moment Q (Stone, IAEA, INDC(NDS)-0833, 2021, and for Bi arXiv:2503.19488). A site's number counts its element's sites in the structure's order. The gradients are calculated with harder PAW data than usual, which can change the gradients at elements other than Bi by about a tenth.", "Spin–orbit coupling is left out, which can move the gradients at and beside Bi. In our tests it moved some heavy elements' by next to nothing, and Bi's in Bi₂Se₃ by over half.", "The gradients are those of the magnetic state, whose order, uneven filling of the orbitals or slight distortion can give a site a gradient or an asymmetry that the structure's symmetry forbids. Where it makes a site's atoms differ, the largest is given. An NQR line leaves out the hyperfine field of that order, which would split it.", "The remaining notes are on the crystal's structure and ground state.", "r²SCAN+U can choose the wrong magnetic order, or give one to a crystal that really has none."], "caution": "Some of these results are doubtful; see the notes after them.", "values": {"sites": {"Bi": {"Vzz_1e21_V_per_m2": -7.92, "asymmetry": 0.69, "Vzz_axis": "at 18° to its shortest bond (to O)", "isotope": "209Bi", "quadrupole_coupling_size_MHz": 80.8, "highest_NQR_line_MHz": 12.9}, "Fe": {"Vzz_1e21_V_per_m2": -3.99, "asymmetry": 0.19}, "Pd": {"Vzz_1e21_V_per_m2": null}, "O1": {"Vzz_1e21_V_per_m2": 8.07, "asymmetry": 0.6, "isotope": "17O", "quadrupole_coupling_size_MHz": 4.99, "highest_NQR_line_MHz": 1.41}, "O2": {"Vzz_1e21_V_per_m2": 8.03, "asymmetry": 0.08, "isotope": "17O", "quadrupole_coupling_size_MHz": 4.97, "highest_NQR_line_MHz": 1.49}, "O3": {"Vzz_1e21_V_per_m2": 4.27, "asymmetry": 0.31, "isotope": "17O", "quadrupole_coupling_size_MHz": 2.64, "highest_NQR_line_MHz": 0.779}}}, "structure": {"cell": {"a": 5.44, "b": 5.966, "c": 9.378, "beta": 125.02}, "sites": [["Bi", "4e", 0.2743, 0.0626, 0.7617], ["Fe", "2a", 0, 0, 0], ["Pd", "2d", 0.5, 0, 0.5], ["O", "4e", 0.1447, 0.0401, 0.2508], ["O", "4e", 0.2517, 0.7115, 0.0582], ["O", "4e", 0.3458, 0.1677, 0.0342]], "relaxed_in": "r²SCAN+U (U = 2.5 eV on Fe)", "starting_structure": "a calculated one from the Alexandria database"}, "ground_state": {"method": "r²SCAN+U", "program": "dft", "energy_above_hull_meV_per_atom": 84, "magnetic_order": "antiferromagnetic"}, "notes_on_the_results": {"notes": ["In 10²¹ V/m², Vzz comes out as −7.8 (asymmetry 0.93) at Pd. That isn't given as a value, since it's what is left of large parts that cancel, on which our codes have disagreed.", "By Löwdin's projections, Bi's p orbital along the axis of Vzz holds 0.54 electrons, and the two across it 0.54 each on average. These counts move charge from anions to cations, so they compare only between sites with like neighbours, and to about 0.03 electron. In our tests an imbalance of under 0.2 electron followed the gradient poorly.", "Where the asymmetry is near 1, Vzz's sign and axis say little.", "The remaining notes are on the crystal's structure and ground state.", "The crystal has moments on Pd, which has no U, and in our tests on such compounds the gap in r²SCAN+U was typically a third of HSE06's."]}, "run_times": {"this_property": ["r²SCAN+U single point with electric field gradients (20 atoms, 160 k-points, spin-polarised, 800 eV cutoff): 2.8 min on 16 vCPUs (Intel Xeon).", "r²SCAN+U single point (20 atoms, 160 k-points, spin-polarised): 77 s on 16 vCPUs (Intel Xeon).", "Together these used 65 vCPU-minutes."]}}